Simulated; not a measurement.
{"formula": "Eu3BiHf4O14", "space_group": "R-3m", "property": "orbital make-up of the electronic states", "method": {"name": "r²SCAN, with Löwdin's projections of the states", "program": "our DFT code", "known_error": "In our tests on 61 crystals, our DFT code and VASP agreed within 0.05 eV on a centre and 1 point on a share nine times in ten, but another choice of orbitals often changes a share by 10 to 60% of itself, and typically moves a centre by 0.1 eV, or by 0.3 for an early metal's d and 0.7 for a metal's p."}, "notes": ["Our DFT code projects the states on free atoms' orbitals, made orthogonal by Löwdin's method, and our own script averages over energy, so counts and shares are approximate.", "A shell's centre is the mean energy of the middle 80% of its filled states, over all its element's atoms, and its marks are the means around their 10% and 90% points. Its count includes its share of the bonds, so a formally empty shell has one too.", "What a shell has below the lowest energy that is counted, as in the 2s bands of N, O and F, is left out, so its count can be short.", "Energies are from the valence-band top, and states are counted down to −12 eV, or −17 for Bi 6s. A shell may have gaps between its marks, so its centre is a mean and needn't be a level. Weight in a distant band can pull a mark far out, and the centre too.", "The shares of the highest filled and the lowest empty state are means over any states that are degenerate with them. Those within 0.3 eV can differ, since a flatter band nearby can outweigh that state.", "The rest of the states lies in shells that aren't named, such as most elements' outer s, or in no orbital, as between the atoms. Most metals' empty p shells aren't projected on, so their neighbours' counts and shares take in part of that weight.", "The d shell of Eu is wide enough to take in part of the neighbours' states, so its weight in the filled states can be too high.", "These states are calculated without spin–orbit coupling, which would split Bi 6p, Eu 4f and Hf 5d.", "The remaining notes are on the crystal's structure and ground state.", "r²SCAN puts Eu's filled 4f levels too high, which narrows the gap of a compound of divalent Eu or closes it, and its volume can be 5% too small. It also binds trivalent Eu too weakly, by about 0.6 eV for each Eu atom beyond its usual error, in our test against measurement.", "Beside the open 4f shell of trivalent Ce, Eu or Yb, the gap in r²SCAN usually opens at the 4f levels, and was 4 to 8 times too narrow in our tests on five oxides.", "r²SCAN can choose the wrong magnetic order, or give one to a crystal that really has none."], "caution": "The crystal's structure or ground state is in some doubt; see the notes after the results.", "values": {"filled_shells": {"Eu 5d": {"electrons_per_atom": 1.1, "centre_eV": -2.93, "lower_mark_eV": -4.4, "upper_mark_eV": -1.2}, "Eu 4f": {"electrons_per_atom": 6.2, "centre_eV": -1.0, "lower_mark_eV": -1.8, "upper_mark_eV": -0.4}, "Bi 6s": {"electrons_per_atom": 1.8, "centre_eV": -7.98, "lower_mark_eV": -9.6, "upper_mark_eV": -0.7}, "Bi 6p": {"electrons_per_atom": 1.2, "centre_eV": -3.86, "lower_mark_eV": -4.4, "upper_mark_eV": -2.1}, "Hf 5d": {"electrons_per_atom": 1.7, "centre_eV": -3.3, "lower_mark_eV": -4.4, "upper_mark_eV": -1.6}, "O 2p": {"electrons_per_atom": 4.9, "centre_eV": -2.27, "lower_mark_eV": -4.1, "upper_mark_eV": -0.7}}, "shares_within_0.3_eV_of_the_valence_band_top_percent": {"Eu 4f": 50, "O 2p": 44, "Bi 6s": 2, "Eu 5d": 2, "Hf 5d": 1, "the rest": 2}, "shares_within_0.3_eV_of_the_conduction_band_bottom_percent": {"Eu 4f": 80, "O 2p": 17, "the rest": 2}, "shares_of_the_highest_filled_state_percent": {"O 2p": 54, "Eu 4f": 44, "the rest": 2}, "shares_of_the_lowest_empty_state_percent": {"Eu 4f": 91, "O 2p": 6, "the rest": 3}, "other_spins_edge_below_the_valence_band_top_eV": 0.33, "other_spins_edge_above_the_conduction_band_bottom_eV": 3.38, "top_and_bottom_have_opposite_spins": false}, "structure": {"cell": {"a": 7.504, "c": 18.299}, "sites": [["Eu", "9d", 0.5, 0, 0.5], ["Bi", "3a", 0, 0, 0], ["Hf", "3b", 0, 0, 0.5], ["Hf", "9e", 0.5, 0, 0], ["O", "6c", 0, 0, 0.1269], ["O", "18h", 0.1386, 0.8614, 0.6948], ["O", "18h", 0.1397, 0.8603, 0.445]], "relaxed_in": "r²SCAN", "starting_structure": "a guess, made by putting other elements into another crystal's structure, and relaxing or resizing it with learned potentials"}, "ground_state": {"method": "r²SCAN", "program": "our DFT code", "energy_above_hull_meV_per_atom": 13, "magnetic_order": "ferromagnetic", "kind_of_order_is_decided_in_this_method": false}, "notes_on_the_results": {"notes": ["The remaining notes are on the crystal's structure and ground state.", "Its Eu has a moment of about 6 μB, which marks it as trivalent, or nearly so. The real trivalent ion has no moment in its ground state, since its orbital moment, which is left out here, cancels its spin. r²SCAN also puts its one empty majority-spin 4f level at or just above the Fermi level, which closes any real gap or makes it far too narrow.", "The magnetic order is undecided, since the lowest states are too close to rank with confidence.", "The gap depends on the order: in r²SCAN and on the same k-points, another state, with opposed spins and no net moment, has a gap that is 0.09 eV wider."]}, "run_times": {"this_property": ["Our DFT code, r²SCAN single point with density of states (22 atoms, 5×5×5 k-mesh, 9×9×9 k-mesh for the density of states, spin-polarised): 1.7 min on 16 vCPUs (Intel Xeon)."]}}